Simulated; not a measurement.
{"formula": "C8H18Cl4N2O4Pt", "space_group": "P2_1/c", "property": "effective masses", "method": {"name": "r²SCAN+rVV10 without spin–orbit coupling or phonons, as the bare bands' conductivity masses, averaged over each edge's carriers at 300 K", "program": "The DFT code and BoltzTraP2 26.3.1"}, "notes": ["A carrier's mass is the harmonic mean over directions.", "The distance to the next band is the least at one k-point, among the states within 0.1 eV of the edge.", "Spin–orbit coupling on its heavy atoms can change the masses markedly.", "Coordinates of k are in the reciprocal axes of the conventional cell.", "The remaining notes are on the crystal's structure and ground state.", "In a crystal of molecules, the gap in r²SCAN+rVV10 was typically 35 to 45% narrower than by G₀W₀ in our tests.", "With spin–orbit coupling a gap in r²SCAN+rVV10 is usually too narrow, so it needn't be nearer the real one than the gap without."], "caution": "Some of these results are doubtful; see the notes after them.", "structure": {"cell": {"a": 8.061, "b": 10.069, "c": 10.67, "beta": 125.08}, "sites": [["N", "4e", 0.2317, 0.0812, 0.5285], ["H", "4e", 0.0226, 0.0165, 0.6534], ["H", "4e", 0.1351, 0.6142, 1.0118], ["H", "4e", 0.1773, 0.1772, 0.5095], ["H", "4e", 0.1372, 0.697, 0.3035], ["H", "4e", 0.291, 0.0703, 0.4657], ["H", "4e", 0.3372, 0.0501, 0.759], ["H", "4e", 0.3419, 0.6655, 0.6226], ["H", "4e", 0.4637, 0.2285, 0.2423], ["H", "4e", 0.4789, 0.528, 0.1998], ["Pt", "2a", 0, 0, 0], ["C", "4e", 0.0644, 0.5172, 0.9713], ["C", "4e", 0.3475, 0.698, 0.8207], ["C", "4e", 0.4018, 0.063, 0.6941], ["C", "4e", 0.4557, 0.6798, 0.7453], ["O", "4e", 0.2132, 0.7042, 0.2568], ["O", "4e", 0.3797, 0.6326, 0.9287], ["Cl", "4e", 0.1066, 0.1619, 0.1836], ["Cl", "4e", 0.2214, 0.0867, 0.9491]], "relaxed_in": "r²SCAN+rVV10", "starting_structure": "a measured one from the Crystallography Open Database"}, "values": {"electron_mass_mₑ": 2.0, "electron_masses_by_direction_mₑ": {"at 2° from c": 1.2, "along b": 1.6, "at 2° from the normal to the bc plane": 18}, "electron_density_of_states_mass_mₑ": 2.6, "effective_density_of_conduction_states_at_300_K_per_cm3": 1.1e+20, "conduction_bottom_at": "Γ", "distance_to_the_next_conduction_band_eV": 0.27, "hole_mass_mₑ": 11, "hole_masses_by_direction_mₑ": {"at 5° from a": 4.7, "along b": 30, "at 5° from the normal to the ab plane": 40}, "hole_density_of_states_mass_mₑ": 14, "effective_density_of_valence_states_at_300_K_per_cm3": 1.3e+21, "valence_top_at": "zone-boundary point k = (0.5, 0.5, 0)", "distance_to_the_next_valence_band_eV": 0.0}, "ground_state": {"method": "r²SCAN+rVV10", "program": "dft", "energy_above_hull_meV_per_atom": 134, "magnetic_order": "none"}, "notes_on_the_results": {"notes": ["Two bands meet at the valence top, to within 5 meV."], "on_the_method": {"known_error": "We have no test on crystals of molecules or on bands as narrow as its holes', whose masses depend strongly on the functional, and whose real carriers often hop as small polarons."}}, "run_times": {"this_property": ["r²SCAN+rVV10 single point with band energies, 7 runs (74 atoms, 16 k-points): from 7 s (bands at 2 k-points) to 2.1 min (bands at 320 k-points) on 16 vCPUs, summing to 4.8 min.", "BoltzTraP2, band interpolation and Boltzmann transport (74 atoms, 8 bands, 440 irreducible k-points): 9 s on 4 vCPUs (Intel Xeon).", "Together these used 77 vCPU-minutes."]}}